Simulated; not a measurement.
{"material": "amorphous B₂O₃ on Ga₂AsP", "family": "amorphous insulators on silicon, germanium and other cubic channels", "design": {"channel": "Ga2AsP", "host": "B", "guest": null, "share": 0.3, "nitrogen": 0}, "what": "one periodic stack of amorphous B₂O₃ and Ga₂AsP(001), with two interfaces", "formula": "Ga48As20B64O108P20", "method": "A stack is periodic, with two abrupt interfaces on Ga₂AsP(001), and has no native oxide, interlayer, hydrogen or fixed charge. Both of the channel's faces end in Ga. The insulator has just enough extra anions to take the electrons of the faces' cut bonds. The channel is an unstrained, ordered cell of eight atoms, and not a random alloy. The insulator was melted and quenched between the faces by the learned potential PET-MAD, with every mass set to 25 u, under restraints that keep the channel whole, its back bonds free of anions, the anions apart and the film unpolarised. Then r²SCAN relaxed it for up to about eight steps at one k-point, with the channel's inner planes held, and lined up the two sides by the potentials at their atoms. The insulator's edges are medians over 6 cells of the glass alone, which PET-MAD quenched and r²SCAN relaxed. They are from PBE0 with 1/ε∞ of exact exchange, in one snapshot of PET-MAD's zero-point and 300 K vibrations. The channel's edges are HSE06's at r²SCAN's lattice, with the valence edge raised as spin–orbit coupling raises r²SCAN's. The code is our DFT code, but for the channel's lattice and spin–orbit shift and the glass's ε∞, which are VASP's.", "check_against_measurements": {"summary": "This method failed its check, against internal photoemission from one group on 12 channels and photoemission from seven groups on silicon. Between channels, a change in the insulator's conduction edge over the channel's valence edge was 0.68 eV off (root mean square), where 0.5 was allowed and predicting no change gives 0.70. A change of insulator was 0.69 eV off for electrons, against 0.64, and 0.87 for holes, against 0.92. Without silica, both were about twice as far off as predicting no change. Against internal photoemission, the conduction edges of insulators other than silica lay 0.5 eV too low on silicon, on average, and 0.5 eV too high on germanium. Barriers for holes were 0.7 eV too high on average, and Al₂O₃'s and HfO₂'s on silicon 0.9 to 2.3 eV too high. Nine of the alloy channels weren't compared, SiGe among them. The channel's gap, which the barrier for electrons subtracts, is unchecked, as are the density, the permittivity and the bonds.", "properties": {}}, "caveats": ["The potential feels no long-range field, and it sets where the ions near the interface end up, and so the interface's dipole. Melting eight pairs again in r²SCAN moved their mean barriers by up to 0.7 eV, and the standard errors leave that out.", "A stack has a gap if r²SCAN gives it over 0.3 eV at its one k-point. The others are averaged in, and the mean is unsound if they are the majority.", "By our own rule, a cell is partly crystallised if its cations' strongest Bragg peak is over half a perfect crystal's. Glassy ones have 0.15 to 0.4 of it, and some lie between.", "The hybrid's gaps of these glasses can miss those of real films by about 2 eV either way. Silica's is 9.9 eV against a measured 8.9 (Afanas'ev and Stesmans, 2000)."], "this_stack": {"electron_barrier_ev": 3.909, "hole_barrier_ev": 4.66, "r2scan_gap_at_one_k_point_ev": 2.177}, "mean_of_all_stacks": {"electron_barrier_ev": 4.107, "hole_barrier_ev": 4.462, "percent_with_a_gap": 100.0}, "partly_crystallised": false, "strongest_bragg_peak_of_the_cations": 0.143, "mean_atom_of_the_channel_faces": {"bonds_to_insulator_anions": 1.938, "bonds_to_insulator_cations": 0.062, "bonds_along_the_face": 0.0, "share_with_under_four_bonds": 0.062}, "largest_force_left_ev_angstrom": 0.173, "quench_ps": 14.1, "structure_from_learned_potential": {"lattice_angstrom": [[11.115, 0.0, 0.0], [0.0, 11.115, 0.0], [0.0, 0.0, 34.483]], "sites_fractional": [["Ga", 0.9754, 0.9725, 0.4031], ["Ga", 0.2716, 0.2725, 0.4031], ["Ga", 0.0279, 0.5068, 0.4051], ["Ga", 0.2366, 0.7503, 0.3958], ["Ga", 0.5187, 0.0126, 0.397], ["Ga", 0.736, 0.2295, 0.4103], ["Ga", 0.4862, 0.5009, 0.3991], ["Ga", 0.7735, 0.764, 0.4031], ["P", 0.1292, 0.3714, 0.3634], ["As", 0.3745, 0.1282, 0.3613], ["P", 0.1147, 0.8755, 0.3602], ["As", 0.3746, 0.6308, 0.3579], ["P", 0.6266, 0.373, 0.3678], ["As", 0.8678, 0.1226, 0.3646], ["P", 0.6324, 0.8719, 0.3622], ["As", 0.8849, 0.6196, 0.3645], ["Ga", 0.0005, 0.2464, 0.3241], ["Ga", 0.2429, 0.9993, 0.3224], ["Ga", 0.0022, 0.7458, 0.3214], ["Ga", 0.2447, 0.4969, 0.3213], ["Ga", 0.5072, 0.2533, 0.3226], ["Ga", 0.7463, 0.0017, 0.322], ["Ga", 0.5095, 0.7552, 0.3211], ["Ga", 0.7477, 0.4983, 0.3248], ["P", 0.125, 0.125, 0.282], ["As", 0.375, 0.375, 0.282], ["P", 0.125, 0.625, 0.282], ["As", 0.375, 0.875, 0.282], ["P", 0.625, 0.125, 0.282], ["As", 0.875, 0.375, 0.282], ["P", 0.625, 0.625, 0.282], ["As", 0.875, 0.875, 0.282], ["Ga", 0.0044, 0.0, 0.2418], ["Ga", 0.2456, 0.25, 0.2418], ["Ga", 0.0044, 0.5, 0.2418], ["Ga", 0.2456, 0.75, 0.2418], ["Ga", 0.5044, 0.0, 0.2418], ["Ga", 0.7456, 0.25, 0.2418], ["Ga", 0.5044, 0.5, 0.2418], ["Ga", 0.7456, 0.75, 0.2418], ["P", 0.125, 0.375, 0.2015], ["As", 0.375, 0.125, 0.2015], ["P", 0.125, 0.875, 0.2015], ["As", 0.375, 0.625, 0.2015], ["P", 0.625, 0.375, 0.2015], ["As", 0.875, 0.125, 0.2015], ["P", 0.625, 0.875, 0.2015], ["As", 0.875, 0.625, 0.2015], ["Ga", 0.0044, 0.25, 0.1612], ["Ga", 0.2456, 0.0, 0.1612], ["Ga", 0.0044, 0.75, 0.1612], ["Ga", 0.2456, 0.5, 0.1612], ["Ga", 0.5044, 0.25, 0.1612], ["Ga", 0.7456, 0.0, 0.1612], ["Ga", 0.5044, 0.75, 0.1612], ["Ga", 0.7456, 0.5, 0.1612], ["P", 0.125, 0.125, 0.1209], ["As", 0.375, 0.375, 0.1209], ["P", 0.125, 0.625, 0.1209], ["As", 0.375, 0.875, 0.1209], ["P", 0.625, 0.125, 0.1209], ["As", 0.875, 0.375, 0.1209], ["P", 0.625, 0.625, 0.1209], ["As", 0.875, 0.875, 0.1209], ["Ga", 0.0036, 0.999, 0.0775], ["Ga", 0.2485, 0.2429, 0.0819], ["Ga", 0.0048, 0.4986, 0.0803], ["Ga", 0.2477, 0.748, 0.08], ["Ga", 0.5076, 0.9987, 0.0802], ["Ga", 0.7501, 0.2501, 0.0796], ["Ga", 0.5059, 0.5007, 0.0828], ["Ga", 0.7482, 0.7552, 0.0787], ["P", 0.1324, 0.3695, 0.0443], ["As", 0.3715, 0.1172, 0.04], ["P", 0.1344, 0.8708, 0.0359], ["As", 0.3866, 0.6251, 0.0417], ["P", 0.6246, 0.3842, 0.0418], ["As", 0.8744, 0.128, 0.037], ["P", 0.6373, 0.8905, 0.0385], ["As", 0.875, 0.6232, 0.0374], ["Ga", 0.0161, 0.2529, 0.0015], ["Ga", 0.2947, 0.9596, 0.9961], ["Ga", 0.0308, 0.7209, 0.9999], ["Ga", 0.267, 0.4794, 0.0075], ["Ga", 0.5037, 0.2513, 0.0064], ["Ga", 0.7169, 0.0517, 0.9925], ["Ga", 0.5102, 0.7645, 0.004], ["Ga", 0.7233, 0.5189, 0.9984], ["B", 0.4518, 0.3262, 0.6566], ["O", 0.7548, 0.4473, 0.9519], ["O", 0.9811, 0.254, 0.4895], ["B", 0.235, 0.2742, 0.5582], ["O", 0.7823, 0.5009, 0.8566], ["B", 0.1352, 0.1743, 0.8712], ["B", 0.7387, 0.6151, 0.8517], ["B", 0.2245, 0.5555, 0.7189], ["B", 0.5956, 0.8816, 0.7693], ["O", 0.5822, 0.728, 0.6113], ["B", 0.0097, 0.6532, 0.7045], ["O", 0.1069, 0.9551, 0.6031], ["O", 0.1245, 0.1479, 0.9781], ["O", 0.4269, 0.1908, 0.8786], ["B", 0.4514, 0.0178, 0.789], ["B", 0.3987, 0.3919, 0.9425], ["B", 0.4263, 0.3639, 0.528], ["O", 0.7118, 0.4104, 0.6772], ["O", 0.0185, 0.6828, 0.5697], ["O", 0.2434, 0.4414, 0.7327], ["O", 0.1434, 0.929, 0.831], ["O", 0.6825, 0.6609, 0.4334], ["O", 0.4702, 0.7498, 0.8115], ["O", 0.5996, 0.4136, 0.882], ["B", 0.8454, 0.3631, 0.9516], ["B", 0.2602, 0.2275, 0.6285], ["B", 0.0377, 0.3895, 0.6752], ["O", 0.4186, 0.5975, 0.5997], ["O", 0.6123, 0.122, 0.4281], ["B", 0.5681, 0.4965, 0.9086], ["O", 0.5996, 0.6502, 0.4956], ["B", 0.8526, 0.1077, 0.5581], ["B", 0.1287, 0.4997, 0.6204], ["B", 0.3666, 0.7415, 0.8325], ["B", 0.1143, 0.8203, 0.4955], ["O", 0.8644, 0.8635, 0.6826], ["O", 0.23, 0.2475, 0.8628], ["O", 0.3586, 0.2988, 0.6339], ["B", 0.1591, 0.8263, 0.8095], ["O", 0.3962, 0.3576, 0.4869], ["O", 0.4882, 0.4721, 0.9376], ["O", 0.0597, 0.0676, 0.4365], ["O", 0.4872, 0.9654, 0.4496], ["O", 0.0716, 0.1254, 0.8419], ["O", 0.0398, 0.484, 0.5935], ["O", 0.2567, 0.5236, 0.4766], ["O", 0.2557, 0.0281, 0.9417], ["O", 0.3695, 0.3618, 0.9805], ["O", 0.8016, 0.7118, 0.8651], ["B", 0.896, 0.9369, 0.7125], ["O", 0.0037, 0.4233, 0.4489], ["B", 0.3943, 0.2304, 0.472], ["O", 0.5305, 0.4163, 0.5373], ["B", 0.8542, 0.5996, 0.5171], ["B", 0.9893, 0.7931, 0.7576], ["B", 0.8979, 0.1392, 0.6805], ["B", 0.1515, 0.1281, 0.7473], ["B", 0.7925, 0.2196, 0.8948], ["O", 0.3184, 0.634, 0.717], ["O", 0.0735, 0.7803, 0.7858], ["B", 0.6601, 0.6747, 0.9383], ["B", 0.2929, 0.9517, 0.9096], ["O", 0.5422, 0.2578, 0.6746], ["B", 0.598, 0.3718, 0.6737], ["O", 0.6246, 0.1076, 0.602], ["B", 0.7946, 0.7901, 0.8953], ["O", 0.3031, 0.1972, 0.4493], ["O", 0.5002, 0.4425, 0.6615], ["B", 0.186, 0.617, 0.4649], ["O", 0.7417, 0.7609, 0.9309], ["B", 0.565, 0.0756, 0.4672], ["O", 0.6234, 0.6531, 0.9767], ["O", 0.0391, 0.8466, 0.5255], ["B", 0.8044, 0.0017, 0.9125], ["O", 0.911, 0.5193, 0.5408], ["B", 0.3564, 0.4665, 0.46], ["O", 0.1303, 0.4211, 0.6512], ["B", 0.1473, 0.6454, 0.9465], ["O", 0.1063, 0.1482, 0.9091], ["B", 0.6753, 0.2084, 0.5867], ["B", 0.8169, 0.3467, 0.6731], ["O", 0.9708, 0.1063, 0.5702], ["O", 0.0537, 0.7239, 0.9474], ["O", 0.92, 0.41, 0.6666], ["O", 0.7629, 0.2922, 0.8643], ["O", 0.5694, 0.9824, 0.7908], ["O", 0.9582, 0.674, 0.6691], ["O", 0.1237, 0.0777, 0.7125], ["B", 0.3317, 0.2655, 0.8848], ["O", 0.488, 0.1647, 0.4847], ["O", 0.3462, 0.8506, 0.4187], ["O", 0.405, 0.0808, 0.8195], ["O", 0.9554, 0.692, 0.7377], ["O", 0.5417, 0.8631, 0.7341], ["B", 0.1162, 0.1262, 0.6762], ["O", 0.6163, 0.6101, 0.9079], ["O", 0.1496, 0.6278, 0.4256], ["O", 0.1533, 0.2889, 0.5294], ["B", 0.7154, 0.4039, 0.8669], ["O", 0.9416, 0.9018, 0.7477], ["O", 0.3614, 0.9878, 0.8794], ["B", 0.9344, 0.3279, 0.461], ["O", 0.6012, 0.1576, 0.9778], ["B", 0.4228, 0.8989, 0.7317], ["B", 0.6882, 0.0012, 0.5261], ["B", 0.5892, 0.4204, 0.573], ["B", 0.1719, 0.3412, 0.731], ["O", 0.4326, 0.7659, 0.4755], ["O", 0.4587, 0.5558, 0.4544], ["O", 0.114, 0.5902, 0.7056], ["B", 0.6379, 0.9886, 0.5919], ["O", 0.8362, 0.9024, 0.8904], ["O", 0.1514, 0.7015, 0.4909], ["O", 0.3811, 0.9856, 0.7577], ["O", 0.2618, 0.7606, 0.813], ["B", 0.5403, 0.618, 0.601], ["O", 0.6208, 0.3176, 0.5917], ["B", 0.1131, 0.0401, 0.8165], ["O", 0.6615, 0.7915, 0.7861], ["B", 0.4017, 0.0865, 0.8586], ["B", 0.3368, 0.729, 0.692], ["O", 0.7812, 0.1, 0.8898], ["O", 0.2173, 0.581, 0.6159], ["B", 0.8681, 0.7568, 0.6633], ["O", 0.8085, 0.0151, 0.5372], ["B", 0.6953, 0.6262, 0.471], ["O", 0.8696, 0.7216, 0.5222], ["B", 0.6833, 0.7876, 0.6221], ["O", 0.1615, 0.5811, 0.9807], ["O", 0.2022, 0.2408, 0.7514], ["O", 0.8428, 0.2639, 0.9281], ["O", 0.7903, 0.5633, 0.4856], ["O", 0.1249, 0.0989, 0.5014], ["B", 0.281, 0.7272, 0.8987], ["O", 0.3305, 0.3501, 0.9128], ["O", 0.352, 0.314, 0.5539], ["O", 0.0663, 0.3364, 0.71], ["O", 0.6166, 0.5292, 0.5885], ["B", 0.0848, 0.2155, 0.5062], ["O", 0.204, 0.2248, 0.593], ["O", 0.9383, 0.3746, 0.9768], ["B", 0.9746, 0.7534, 0.5408], ["O", 0.4037, 0.8545, 0.9767], ["O", 0.3484, 0.8441, 0.7063], ["O", 0.1269, 0.0583, 0.7784], ["O", 0.658, 0.0319, 0.4899], ["O", 0.8223, 0.304, 0.4467], ["O", 0.2503, 0.8393, 0.9121], ["O", 0.876, 0.8659, 0.4259], ["O", 0.3542, 0.4138, 0.4212], ["O", 0.7975, 0.9945, 0.9513], ["O", 0.3664, 0.7093, 0.8708], ["O", 0.1512, 0.9077, 0.4709], ["O", 0.8119, 0.2248, 0.6745], ["O", 0.3437, 0.7116, 0.6531], ["B", 0.0428, 0.0275, 0.5864], ["B", 0.3273, 0.6288, 0.6244], ["B", 0.4953, 0.661, 0.4757], ["O", 0.611, 0.9578, 0.5537], ["B", 0.109, 0.027, 0.4696], ["B", 0.9896, 0.5624, 0.5686], ["O", 0.781, 0.7289, 0.6367], ["O", 0.0046, 0.1443, 0.6599], ["O", 0.2279, 0.6314, 0.9164], ["O", 0.7847, 0.2056, 0.5684], ["B", 0.1575, 0.1139, 0.9428], ["O", 0.22, 0.1608, 0.6587], ["B", 0.5915, 0.7224, 0.8101], ["O", 0.6377, 0.6272, 0.8292], ["O", 0.8735, 0.0563, 0.708], ["O", 0.6824, 0.9109, 0.6183], ["B", 0.4185, 0.8592, 0.4496]]}, "structure_after_r2scan": {"lattice_angstrom": [[11.115, 0.0, 0.0], [0.0, 11.115, 0.0], [0.0, 0.0, 34.483]], "sites_fractional": [["Ga", 0.9783, 0.9767, 0.4018], ["Ga", 0.2661, 0.2709, 0.4032], ["Ga", 0.0265, 0.5103, 0.4054], ["Ga", 0.2369, 0.7523, 0.3955], ["Ga", 0.5157, 0.0127, 0.396], ["Ga", 0.7321, 0.2332, 0.4092], ["Ga", 0.4848, 0.4972, 0.3983], ["Ga", 0.7746, 0.7724, 0.403], ["P", 0.1265, 0.3734, 0.3635], ["As", 0.3713, 0.1286, 0.3613], ["P", 0.1145, 0.8755, 0.3595], ["As", 0.3742, 0.6306, 0.3583], ["P", 0.6249, 0.373, 0.3667], ["As", 0.867, 0.1257, 0.3646], ["P", 0.6318, 0.8745, 0.3617], ["As", 0.8822, 0.6218, 0.3652], ["Ga", 0.0006, 0.2473, 0.3238], ["Ga", 0.2426, 0.9991, 0.3219], ["Ga", 0.0011, 0.7445, 0.3214], ["Ga", 0.2443, 0.497, 0.3215], ["Ga", 0.5057, 0.2519, 0.3224], ["Ga", 0.7469, 0.0031, 0.3218], ["Ga", 0.5094, 0.7546, 0.3211], ["Ga", 0.7473, 0.4994, 0.3246], ["P", 0.125, 0.125, 0.282], ["As", 0.375, 0.375, 0.282], ["P", 0.125, 0.625, 0.282], ["As", 0.375, 0.875, 0.282], ["P", 0.625, 0.125, 0.282], ["As", 0.875, 0.375, 0.282], ["P", 0.625, 0.625, 0.282], ["As", 0.875, 0.875, 0.282], ["Ga", 0.0044, 0.0, 0.2418], ["Ga", 0.2456, 0.25, 0.2418], ["Ga", 0.0044, 0.5, 0.2418], ["Ga", 0.2456, 0.75, 0.2418], ["Ga", 0.5044, 0.0, 0.2418], ["Ga", 0.7456, 0.25, 0.2418], ["Ga", 0.5044, 0.5, 0.2418], ["Ga", 0.7456, 0.75, 0.2418], ["P", 0.125, 0.375, 0.2015], ["As", 0.375, 0.125, 0.2015], ["P", 0.125, 0.875, 0.2015], ["As", 0.375, 0.625, 0.2015], ["P", 0.625, 0.375, 0.2015], ["As", 0.875, 0.125, 0.2015], ["P", 0.625, 0.875, 0.2015], ["As", 0.875, 0.625, 0.2015], ["Ga", 0.0044, 0.25, 0.1612], ["Ga", 0.2456, 0.0, 0.1612], ["Ga", 0.0044, 0.75, 0.1612], ["Ga", 0.2456, 0.5, 0.1612], ["Ga", 0.5044, 0.25, 0.1612], ["Ga", 0.7456, 0.0, 0.1612], ["Ga", 0.5044, 0.75, 0.1612], ["Ga", 0.7456, 0.5, 0.1612], ["P", 0.125, 0.125, 0.1209], ["As", 0.375, 0.375, 0.1209], ["P", 0.125, 0.625, 0.1209], ["As", 0.375, 0.875, 0.1209], ["P", 0.625, 0.125, 0.1209], ["As", 0.875, 0.375, 0.1209], ["P", 0.625, 0.625, 0.1209], ["As", 0.875, 0.875, 0.1209], ["Ga", 0.005, 0.0008, 0.0791], ["Ga", 0.2478, 0.2456, 0.0816], ["Ga", 0.0023, 0.4998, 0.0809], ["Ga", 0.247, 0.7467, 0.0805], ["Ga", 0.5068, 0.9997, 0.0799], ["Ga", 0.7509, 0.248, 0.0803], ["Ga", 0.5035, 0.5005, 0.0822], ["Ga", 0.7454, 0.7533, 0.0803], ["P", 0.1264, 0.3707, 0.0449], ["As", 0.3687, 0.1182, 0.0381], ["P", 0.1305, 0.8725, 0.0382], ["As", 0.3785, 0.6208, 0.0412], ["P", 0.6253, 0.3815, 0.0417], ["As", 0.8777, 0.1262, 0.0384], ["P", 0.6359, 0.8845, 0.0395], ["As", 0.8685, 0.6228, 0.0395], ["Ga", 0.0135, 0.254, 0.0015], ["Ga", 0.2894, 0.9516, 0.9984], ["Ga", 0.0148, 0.7325, 0.0032], ["Ga", 0.2437, 0.4911, 0.0055], ["Ga", 0.5311, 0.2246, 0.0094], ["Ga", 0.7348, 0.0284, 0.9949], ["Ga", 0.5041, 0.7593, 0.0059], ["Ga", 0.7239, 0.5178, 0.9988], ["B", 0.3996, 0.3334, 0.656], ["O", 0.7475, 0.4404, 0.9529], ["O", 0.9672, 0.2528, 0.4872], ["B", 0.2198, 0.2676, 0.5555], ["O", 0.7435, 0.4878, 0.868], ["B", 0.0801, 0.1599, 0.8771], ["B", 0.7105, 0.6015, 0.8565], ["B", 0.153, 0.5684, 0.723], ["B", 0.5306, 0.8708, 0.7807], ["O", 0.5281, 0.7691, 0.6092], ["B", 0.9421, 0.6637, 0.7084], ["O", 0.0164, 0.9597, 0.6066], ["O", 0.1118, 0.1474, 0.9751], ["O", 0.3319, 0.1743, 0.8893], ["B", 0.3858, 0.0148, 0.7987], ["B", 0.3369, 0.4306, 0.9341], ["B", 0.4038, 0.3722, 0.5281], ["O", 0.6581, 0.4218, 0.6773], ["O", 0.0397, 0.6889, 0.5747], ["O", 0.1701, 0.4596, 0.7411], ["O", 0.0982, 0.9287, 0.8324], ["O", 0.6797, 0.6798, 0.4351], ["O", 0.4295, 0.706, 0.8138], ["O", 0.5517, 0.4275, 0.8941], ["B", 0.8421, 0.361, 0.9535], ["B", 0.2164, 0.22, 0.6264], ["B", 0.9816, 0.3948, 0.6809], ["O", 0.3729, 0.6226, 0.6035], ["O", 0.6074, 0.126, 0.4264], ["B", 0.5131, 0.529, 0.9118], ["O", 0.6021, 0.6432, 0.4963], ["B", 0.83, 0.1555, 0.5585], ["B", 0.0994, 0.4936, 0.6287], ["B", 0.3223, 0.7186, 0.8323], ["B", 0.1295, 0.8265, 0.497], ["O", 0.7984, 0.8839, 0.6926], ["O", 0.1425, 0.2662, 0.8792], ["O", 0.3018, 0.303, 0.6362], ["B", 0.1207, 0.8277, 0.8107], ["O", 0.3871, 0.3569, 0.4871], ["O", 0.4119, 0.5304, 0.9337], ["O", 0.0675, 0.0734, 0.4336], ["O", 0.4901, 0.9646, 0.449], ["O", 0.0298, 0.1291, 0.8427], ["O", 0.0269, 0.487, 0.5968], ["O", 0.2578, 0.5268, 0.4753], ["O", 0.2309, 0.9991, 0.9459], ["O", 0.2987, 0.3871, 0.9687], ["O", 0.7786, 0.7001, 0.8658], ["B", 0.8456, 0.9499, 0.7223], ["O", 0.0019, 0.4261, 0.4492], ["B", 0.3882, 0.2301, 0.4719], ["O", 0.4896, 0.449, 0.5392], ["B", 0.8724, 0.6339, 0.5189], ["B", 0.9417, 0.7948, 0.7633], ["B", 0.8514, 0.1555, 0.6913], ["B", 0.101, 0.1403, 0.7519], ["B", 0.7706, 0.2118, 0.9035], ["O", 0.2468, 0.6459, 0.7207], ["O", 0.0369, 0.7751, 0.7873], ["B", 0.6472, 0.6767, 0.9404], ["B", 0.2688, 0.9218, 0.9145], ["O", 0.4956, 0.2656, 0.6705], ["B", 0.5457, 0.3816, 0.6723], ["O", 0.6152, 0.1499, 0.6023], ["B", 0.7836, 0.7796, 0.8958], ["O", 0.2964, 0.1963, 0.4498], ["O", 0.4437, 0.4505, 0.6626], ["B", 0.1883, 0.6214, 0.4642], ["O", 0.7396, 0.7505, 0.9327], ["B", 0.5634, 0.08, 0.4653], ["O", 0.6185, 0.6479, 0.9789], ["O", 0.081, 0.8544, 0.532], ["B", 0.807, 0.9891, 0.9146], ["O", 0.9199, 0.5435, 0.5411], ["B", 0.3558, 0.4666, 0.4588], ["O", 0.0799, 0.4113, 0.6579], ["B", 0.1018, 0.6463, 0.9482], ["O", 0.0767, 0.0841, 0.9083], ["B", 0.6542, 0.2529, 0.5848], ["B", 0.7644, 0.3586, 0.6783], ["O", 0.9416, 0.1538, 0.5765], ["O", 0.0102, 0.7258, 0.9497], ["O", 0.8669, 0.4199, 0.6696], ["O", 0.6982, 0.2832, 0.8818], ["O", 0.4957, 0.9626, 0.805], ["O", 0.8852, 0.694, 0.6748], ["O", 0.0918, 0.0981, 0.715], ["B", 0.2603, 0.2751, 0.8892], ["O", 0.4844, 0.1666, 0.4835], ["O", 0.3466, 0.8523, 0.4185], ["O", 0.3381, 0.0862, 0.8271], ["O", 0.8964, 0.6975, 0.7436], ["O", 0.4767, 0.8555, 0.7453], ["B", 0.0685, 0.1366, 0.6785], ["O", 0.5811, 0.6326, 0.9105], ["O", 0.1474, 0.6319, 0.4255], ["O", 0.1405, 0.2909, 0.5266], ["B", 0.667, 0.4015, 0.8816], ["O", 0.8968, 0.9065, 0.7557], ["O", 0.329, 0.9623, 0.8831], ["B", 0.9264, 0.334, 0.4596], ["O", 0.6232, 0.1379, 0.979], ["B", 0.3621, 0.9014, 0.7407], ["B", 0.6791, 0.0326, 0.5263], ["B", 0.5522, 0.4592, 0.5738], ["B", 0.103, 0.3566, 0.7394], ["O", 0.4398, 0.7617, 0.4733], ["O", 0.4621, 0.5502, 0.4541], ["O", 0.0452, 0.5985, 0.7061], ["B", 0.6148, 0.0305, 0.5922], ["O", 0.8253, 0.8921, 0.8898], ["O", 0.1602, 0.7071, 0.4907], ["O", 0.3234, 0.9927, 0.7651], ["O", 0.2305, 0.7729, 0.8129], ["B", 0.4919, 0.6547, 0.6014], ["O", 0.5947, 0.3582, 0.5913], ["B", 0.0666, 0.0399, 0.8183], ["O", 0.612, 0.7878, 0.7942], ["B", 0.336, 0.0752, 0.8664], ["B", 0.2801, 0.7409, 0.6977], ["O", 0.7735, 0.0924, 0.8956], ["O", 0.1903, 0.5719, 0.633], ["B", 0.7983, 0.7813, 0.6711], ["O", 0.7956, 0.0562, 0.5393], ["B", 0.7015, 0.646, 0.4723], ["O", 0.8979, 0.752, 0.5274], ["B", 0.6264, 0.8254, 0.6242], ["O", 0.1363, 0.606, 0.9851], ["O", 0.1355, 0.2571, 0.76], ["O", 0.8463, 0.2582, 0.9314], ["O", 0.8093, 0.6085, 0.4863], ["O", 0.1123, 0.0995, 0.5005], ["B", 0.2364, 0.698, 0.8996], ["O", 0.3075, 0.3817, 0.8996], ["O", 0.3369, 0.3085, 0.5534], ["O", 0.9999, 0.349, 0.7174], ["O", 0.5725, 0.5693, 0.5893], ["B", 0.0717, 0.2163, 0.5039], ["O", 0.1844, 0.208, 0.5883], ["O", 0.9336, 0.3793, 0.979], ["B", 0.0052, 0.7696, 0.547], ["O", 0.4044, 0.8563, 0.9785], ["O", 0.2879, 0.8536, 0.714], ["O", 0.0788, 0.0584, 0.7799], ["O", 0.6583, 0.0414, 0.4882], ["O", 0.8138, 0.3193, 0.4444], ["O", 0.2351, 0.807, 0.9187], ["O", 0.8788, 0.8728, 0.4255], ["O", 0.3529, 0.4115, 0.4207], ["O", 0.8186, 0.9763, 0.9535], ["O", 0.3073, 0.674, 0.8687], ["O", 0.148, 0.9107, 0.4691], ["O", 0.7626, 0.2399, 0.6877], ["O", 0.3087, 0.7282, 0.6596], ["B", 0.9857, 0.0537, 0.5914], ["B", 0.2907, 0.6404, 0.6323], ["B", 0.5004, 0.6557, 0.4748], ["O", 0.596, 0.0006, 0.5536], ["B", 0.1074, 0.0301, 0.4678], ["B", 0.9956, 0.5738, 0.5713], ["O", 0.7108, 0.7614, 0.644], ["O", 0.9514, 0.1598, 0.6673], ["O", 0.1648, 0.6119, 0.9156], ["O", 0.7578, 0.2545, 0.5633], ["B", 0.1339, 0.085, 0.9434], ["O", 0.162, 0.153, 0.6539], ["B", 0.5536, 0.6997, 0.8145], ["O", 0.613, 0.609, 0.8322], ["O", 0.8374, 0.0717, 0.7193], ["O", 0.6367, 0.9479, 0.62], ["B", 0.423, 0.8573, 0.4485]]}, "definitions": "The barrier for holes is the channel's valence edge less the insulator's, and that for electrons is the insulator's conduction edge less the channel's. By our own rule, the glass's valence edge passes over one filled level for every 20 anions, which in oxides usually puts it 0.2 to 0.7 eV under the highest, and with nitrogen can put it further. Its conduction edge passes over up to as many empty levels that are spread over fewer than ten atoms.", "run_times": ["r²SCAN and HSE06 on the channel's crystal in our DFT code (8 atoms): 49 s on 16 vCPUs (AMD EPYC).", "melt, quench and vibrations of the glass with PET-MAD, 6 runs (130 atoms): 1,594 to 1,760 s each on 4 vCPUs (Intel Xeon).", "r²SCAN relaxation of the glass in our DFT code, 6 runs (130 atoms): 505 to 1,236 s each on 16 vCPUs (AMD EPYC, Intel Xeon).", "levels of the glass in our DFT code, once with HSE06 and twice with dielectric-dependent PBE0, 6 runs (130 atoms): 222 to 370 s each on 16 vCPUs (AMD EPYC, Intel Xeon).", "melt and quench of the insulator on the channel with PET-MAD, 10 runs (260 atoms): 599 to 1,691 s each on 16 vCPUs (AMD EPYC, Intel Xeon).", "r²SCAN relaxation of the stack in our DFT code, 10 runs (260 atoms): 242 to 587 s each on 16 vCPUs (AMD EPYC, Intel Xeon)."]}